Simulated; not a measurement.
{"formula": "Y3Ir7Si4", "space_group": "C2/m", "property": "optical response and colour of a metal", "method": {"name": "r²SCAN", "program": "dft", "known_error": "In our tests on 21 metals, its reflectance near 633 nm missed the measured one by 4 percentage points in the median, but by 19 to 28 in copper, TiN and AuAl₂, and in an earlier test by 38 in VN."}, "notes": ["The spectrum is that of independent particles, without local fields or spin–orbit coupling. The free electrons' damping isn't calculated, but taken as 0.1 eV. The transitions between bands are smeared by 0.1 eV, and their lifetimes, which would smooth peaks and dips, are left out.", "A reflectance is a flat surface's at normal incidence, and the colour is that of its mirror reflection in daylight. They and ε are means over polarisations. The film is free-standing and has that mean ε, and the sunlight is AM1.5G. The sphere is far smaller than the wavelength, and a value for a range is a mean over photon energy.", "The lowest plasmon is taken as the first energy at which ε₁ rises through zero with an ε₂ under 2, or under 5 if that zero is sharp. The strongest peak of energy loss can lie far higher. Over 8 eV ε₁ often grazes zero, so the plasmon can be many eV wide, and another zero could have counted. Its energy hasn't been tested against measurement."], "values": {"unscreened_plasma_energy_of_free_electrons_eV": 2.64, "least_unscreened_plasma_energy_over_polarisations_eV": 1.8, "polarisation_of_plasmon_and_onset": "in the direction in which the crystal conducts best", "lowest_plasmon_eV": 20.43, "interband_onset_eV": null, "reflectance_percent": {"450 nm": 50, "550 nm": 50, "633 nm": 54, "650 nm": 54}, "permittivity_at_633_nm": {"ε1": 1.8, "ε2": 21}, "interband_ε2": {"0.5 eV": 62, "0.75 eV": 43, "1 eV": 34, "1.25 eV": 29, "1.5 eV": 27, "2 eV": 20, "3 eV": 15, "5 eV": 8.1}, "colour_CIELAB": {"L*": 77, "a*": 2, "b*": 1, "C*": 2}, "sunlight_absorbed_by_an_opaque_piece_percent": 45, "daylight_through_a_10_nm_film_percent": 24, "width_of_hyperbolic_range_eV": 0.0, "absorption_of_a_small_sphere_in_water_um2_per_um3": {"400 to 700 nm": 14, "700 to 1350 nm": 4.5}, "mean_interband_ε2_from_800_to_2500_nm": 37}, "structure": {"cell": {"a": 14.998, "b": 4.002, "c": 9.182, "beta": 124.49}, "sites": [["Y", "2a", 0, 0, 0], ["Y", "4i", 0.3273, 0, 0.3308], ["Ir", "2c", 0, 0, 0.5], ["Ir", "4i", 0.1629, 0, 0.4214], ["Ir", "4i", 0.3057, 0, 0.9548], ["Ir", "4i", 0.4953, 0, 0.7258], ["Si", "4i", 0.1139, 0, 0.834], ["Si", "4i", 0.3325, 0, 0.7193]], "relaxed_in": "r²SCAN", "starting_structure": "a calculated one from the Alexandria database"}, "ground_state": {"method": "r²SCAN", "program": "dft", "energy_above_hull_meV_per_atom": 67, "magnetic_order": "none"}, "notes_on_the_results": {"notes": ["The free electrons' plasma energy is 2.64 eV (3.2 along b, 2.8 at 5° from a and 1.8 nearly perpendicular to the ab plane). The plasmon is given for light polarised in the direction in which the crystal conducts best. That polarisation's ε₁ first rises through zero at 0.60 eV, but with an ε₂ of 37 that is too damped to count as a plasmon. The lowest zero that is sharp, or has little loss, is the plasmon at 20.43 eV.", "For light polarised in the direction in which the crystal conducts best, the ε₂ of the transitions between bands is already over 1 at 0.3 eV, the lowest energy that is looked at, so no onset is given. A clear window, in which it stays under 1 just above the plasmon, is looked for only where the plasmon lies under 5 eV.", "At 633 nm, by axis, ε is −3.9 + 19i at 7° from a, 2.4 + 21i nearly perpendicular to the ab plane and 6.8 + 22i along b. Depending on the polarisation, the reflectance runs from 51 to 57%, a contrast of 5 points by the unrounded values.", "The absorption of a small sphere of it in water has no strong, clear peak between 0.5 and 5 eV, but rises to 52 μm² per μm³ by 5 eV. The sphere's plasmon needs ε₁ near −3.5 and a small ε₂.", "From 0.3 eV, the lowest energy that is looked at, to 1.31 eV, ε₁ is negative for one polarisation and positive for another, and that is the widest of several such stretches. But to count as hyperbolic it has to be larger in size than ε₂ in both, and no such range is 0.05 eV wide. Within that stretch it comes nearest at 0.35 eV, where ε is −35 + 68i along b and 38 + 75i nearly perpendicular to the ab plane."]}, "run_times": {"this_property": ["r²SCAN single point with independent-particle optics (14 atoms, 288 k-points, 204 bands, k·p interpolation between the k-points): 89 s on 16 vCPUs (AMD EPYC)."]}}